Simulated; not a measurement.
{"formula": "GdCuO3", "space_group": "Pnma", "property": "lattice thermal conductivity", "of": {"temperature_K": 600}, "method": {"name": "the phonons' Boltzmann equation with three-phonon, four-phonon and isotope scattering but none by spins, and wave-like tunnelling between branches, on forces from r²SCAN", "program": "The DFT code, phono3py 4.13 and FourPhonon 1.3, with our own scripts for the force constants", "known_error": "In our test of r²SCAN near 300 K on 44 crystals that are bonded in three dimensions, it lay typically 13% above single crystals' measured values and 50% above polycrystals', and one in ten was off by a factor of 2. None of those was a metal or a magnet, or held hydrogen."}, "notes": ["The crystal is taken as perfectly ordered, and any mixing of its elements on one kind of site, as in a solid solution, would usually lower the conductivity, and greatly if their masses differ widely.", "The conductivity is a mean over directions, for the perfect lattice as it is at 0 K, whether or not that survives to this temperature.", "The forces are those of the antiferromagnetic state that was calculated, at 0 K. Heat that the spins carry is left out, and so is their scattering of phonons. That scattering would lower the lattice's part, above all where the spins are disordered. In our test at 300 K, MnF₂, MnO and MnTe, and NiO and Fe₂O₃ with a U, came out at 0.7 to 1.4 times their measured conductivities, but Cr₂O₃ at 3.4 times.", "The strongest bonds set the cubic forces' share, which says little of a loosely held atom.", "The carriers' medians are weighted by the heat that each mode carries, and that of the free path needn't be the product of the other two. These medians follow whichever modes still carry the heat, so more scattering can raise them.", "The carriers' speed along a direction is only its part that way, and the figures that name no direction are of the mean.", "Branches are counted from the lowest at each wavevector.", "The phonons' mesh has 441 wavevectors, and a listed mode's share of the heat is that of all its equivalent wavevectors together. The modes nearest Γ also stand for the longer waves that the mesh misses, so their shares, and those of the lowest frequencies, depend on the mesh.", "Tunnelling between branches is in the conductivity, and is left out of the shares of the heat and of the medians.", "The heat capacity and the diffusivity too are the vibrations' alone.", "Wavevectors q are in the reciprocal axes of the conventional cell.", "The remaining notes are on the crystal's structure and ground state.", "r²SCAN can choose the wrong magnetic order, or give one to a crystal that really has none."], "caution": "Some of these results are doubtful; see the notes after them.", "values": {"conductivity_W_per_m_K": 4.5, "conductivity_by_axis_W_per_m_K": {"a": 3.0, "b": 6.5, "c": 3.9}, "isotopically_pure_conductivity_W_per_m_K": 4.5, "conductivity_in_100_nm_grains_W_per_m_K": 3.4, "conductivity_by_axis_within_one_100_nm_grain_W_per_m_K": {"a": 2.2, "b": 5.2, "c": 2.9}, "frequency_below_which_heat_is_carried_in_100_nm_grains_cm-1": {"50%": 77, "90%": 258}, "percent_of_heat_by_the_lowest_three_branches_in_100_nm_grains": 55, "lattice_thermal_diffusivity_mm2_per_s": 1.3, "isochoric_heat_capacity_MJ_per_m3_K": 3.34, "heat_carriers": {"median_free_path_nm": 20, "median_speed_km_per_s": 2.7, "median_lifetime_ps": 7.3, "percent_of_heat_capacity_that_carries_half_the_heat": 0.97}, "heat_carriers_along_the_best_direction": {"median_speed_km_per_s": 2.4, "median_lifetime_ps": 5.7, "percent_of_heat_capacity_that_carries_half_the_heat": 0.79}, "heat_carriers_along_the_worst_direction": {"median_speed_km_per_s": 1.8, "median_lifetime_ps": 9.2, "percent_of_heat_capacity_that_carries_half_the_heat": 0.31}, "frequency_below_which_heat_is_carried_cm-1": {"50%": 64, "90%": 220}, "percent_of_heat_by_frequency_cm-1": {"0 to 50": 35, "50 to 100": 38, "100 to 150": 13, "150 to 200": 3, "200 to 250": 3, "250 to 300": 2, "300 to 350": 1, "350 to 400": 1, "over 400": 4}, "percent_of_heat_by_branch": {"1": 22, "2": 22, "3": 22, "4": 4, "5": 3, "6": 2, "7 to 60": 25}, "modes_that_carry_the_most_heat": [{"branch": 3, "at": "q = (1/7, 1/7, 0)", "equivalent_wavevectors": 4, "frequency_cm-1": 57, "speed_km_per_s": 5.6, "lifetime_ps": 17, "percent_of_heat": 3.3}, {"branch": 3, "at": "q = (0, 0, 1/9)", "equivalent_wavevectors": 2, "frequency_cm-1": 36, "speed_km_per_s": 5.0, "lifetime_ps": 30, "percent_of_heat": 2.7}, {"branch": 3, "at": "q = (1/7, 1/7, 1/9)", "equivalent_wavevectors": 8, "frequency_cm-1": 67, "speed_km_per_s": 5.2, "lifetime_ps": 8.3, "percent_of_heat": 2.6}, {"branch": 3, "at": "q = (0, 1/7, 1/9)", "equivalent_wavevectors": 4, "frequency_cm-1": 57, "speed_km_per_s": 5.6, "lifetime_ps": 12, "percent_of_heat": 2.4}, {"branch": 3, "at": "q = (0, 1/7, 0)", "equivalent_wavevectors": 2, "frequency_cm-1": 43, "speed_km_per_s": 6.1, "lifetime_ps": 18, "percent_of_heat": 2.2}, {"branch": 3, "at": "q = (1/7, 0, 0)", "equivalent_wavevectors": 2, "frequency_cm-1": 32, "speed_km_per_s": 4.2, "lifetime_ps": 30, "percent_of_heat": 2.1}, {"branch": 1, "at": "q = (0, 1/7, 0)", "equivalent_wavevectors": 2, "frequency_cm-1": 22, "speed_km_per_s": 3.2, "lifetime_ps": 48, "percent_of_heat": 1.7}, {"branch": 2, "at": "q = (1/7, 1/7, 1/9)", "equivalent_wavevectors": 8, "frequency_cm-1": 36, "speed_km_per_s": 2.8, "lifetime_ps": 19, "percent_of_heat": 1.7}], "heat_capacity_weighted_anharmonic_linewidth_percent_of_frequency": 3.0, "cubic_forces_at_classical_thermal_displacements_percent_of_harmonic": 23, "four_phonon_percent_of_heat_carrying_phonons_scattering": 8, "tunnelling_percent_of_conductivity": 9}, "structure": {"cell": {"a": 6.292, "b": 7.027, "c": 5.253}, "sites": [["Gd", "4c", 0.1034, 0.25, 0.4747], ["Cu", "4a", 0, 0, 0], ["O", "4c", 0.4608, 0.25, 0.6132], ["O", "8d", 0.1554, 0.5476, 0.7113]], "relaxed_in": "r²SCAN", "starting_structure": "a calculated one from the Open Quantum Materials Database"}, "ground_state": {"method": "r²SCAN", "program": "dft", "energy_above_hull_meV_per_atom": 28, "magnetic_order": "antiferromagnetic", "kind_of_order_is_decided_in_this_method": false}, "notes_on_the_results": {"notes": ["The force constants were fitted to the forces in 70 randomly displaced supercells, without the long-range forces of Born charges, which couldn't be calculated.", "The conductivity would be 8% higher without four-phonon scattering, and 1% lower in the relaxation-time approximation.", "Our own correction for the longest sound waves, which phono3py's mesh samples poorly, gives 12% of the conductivity.", "The grains' walls are taken to scatter every phonon. The conductivity in grains includes 0.39 W/(m K) of tunnelling, which was calculated again with the walls' scattering added to the modes' widths. The values by axis within one grain include tunnelling.", "Tunnelling isn't calculated again for the mean values without four-phonon scattering and with one isotope of each element, but is held at 0.38 W/(m K).", "By the fitted force constants, the lowest optical mode at Γ is 76 cm⁻¹, with 69% of its kinetic energy on Gd and 26% on Cu; and the lowest mode of the waves that double the cell, at q = (1/2, 0, 0), is 61 cm⁻¹, moving the atoms mostly along c, with 61% of its kinetic energy on Gd, 27% on Cu and 13% on O. A mode can be low because its atoms are heavy, so these shares needn't show which atom is held most loosely.", "A separate calculation of its harmonic spectrum, by frozen waves, found no imaginary mode at its own wavevectors.", "The remaining notes are on the crystal's structure and ground state.", "Learned potentials relaxed some other structures of this formula and put them higher, and DFT didn't calculate them, so one may still be lower.", "The magnetic order is undecided, since the lowest states are too close to rank with confidence.", "In r²SCAN, a gap as narrow as this crystal's is often half the real one, or less."]}, "run_times": {"this_property": ["Drawing of randomly displaced supercells: 2 s on 4 vCPUs (Intel Xeon).", "r²SCAN single point, 74 runs (spin-polarised): from 54 s (60 atoms, 30 k-points) to 6.6 min (100 atoms, 48 k-points) on 16 vCPUs, summing to 2.8 h.", "PBEsol single point, 2 runs (20 atoms, spin-polarised): 23 s (48 k-points) and 48 s (160 k-points) on 4 vCPUs (AMD EPYC).", "PBEsol single point (20 atoms, 192 k-points, spin-polarised): 19 s on 16 vCPUs (AMD EPYC).", "PBEsol relaxation (20 atoms, 72 k-points, spin-polarised, 7 steps): 22 s on 16 vCPUs (AMD EPYC).", "PBEsol single point with band energies, 3 runs (20 atoms, 160 k-points, spin-polarised): from 22 s (bands at 28 k-points) to 40 s (bands at 118 k-points) on 16 vCPUs (AMD EPYC), summing to 91 s.", "phono3py and FourPhonon, phonon Boltzmann transport with three-phonon scattering and randomly sampled four-phonon processes, after a fit of force constants to given forces (20 atoms, 441 three-phonon q-points): 4.0 min on 16 vCPUs (AMD EPYC).", "Together these used 47 vCPU-hours."]}}